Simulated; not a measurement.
{"formula": "MgCu2Zn", "space_group": "P4/mmm", "property": "Bader charges", "method": {"name": "r²SCAN, with Bader's analysis of the density", "program": "our DFT code", "known_error": "In our tests on over 100 crystals, our DFT code's and VASP's mean charges of an element differed by 0.01 e in the median, and by about 0.3 e at most, in perchlorates, where our DFT code's match a calculation with all the electrons."}, "notes": ["A Bader charge is not an oxidation state: in a salt it's usually smaller, and in an alloy it also counts how the atoms share the space.", "Our own script averages the atoms' charges, and gives any maximum of the density on a bond between two like atoms of a non-metal or metalloid to those atoms.", "Electrons between the atoms, as in an electride, count as an atom's unless the density has a maximum there."], "values": {"mean_charges_e": {"Mg": 1.56, "Cu": -0.82, "Zn": 0.07}, "mean_basin_volumes_Å3": {"Mg": 5.8, "Cu": 18.1, "Zn": 13.1}}, "structure": {"cell": {"a": 3.027, "c": 6.006}, "sites": [["Mg", "1a", 0, 0, 0], ["Cu", "2h", 0.5, 0.5, 0.2772], ["Zn", "1b", 0, 0, 0.5]], "relaxed_in": "r²SCAN", "starting_structure": "a calculated one from the Alexandria database"}, "ground_state": {"method": "r²SCAN", "program": "our DFT code", "energy_above_hull_meV_per_atom": 69, "magnetic_order": "none"}, "run_times": {"this_property": ["Our DFT code, r²SCAN single point with Bader charges (4 atoms, 3,872 k-points): 19 s on 4 vCPUs (AMD EPYC)."]}}